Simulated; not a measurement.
{"formula": "Co3Ni", "space_group": "P2_1/m", "property": "magnetic moments under pressure", "method": {"name": "r²SCAN, from cells of slightly less and more volume with the shape and atoms relaxed, at 0 K", "program": "dft", "known_error": "In our tests of r²SCAN on three strongly magnetic metals, the net moment's fall with pressure was within 12% of the measured one in two of them, but three times too small in YFe₂, and in 29 crystals whose d ln m/d ln V was 1 or more, another meta-GGA found no magnetic order in half, and typically differed by a factor of two in the rest."}, "notes": ["The remaining notes are on the crystal's structure and ground state.", "r²SCAN puts the magnetic metals Cr, Fe and Co too low in energy beside many of their compounds, so one that has been made can seem unstable, most of all where that element is among its competing phases.", "r²SCAN can give a metal moments that are too large, or that the real one lacks, and can choose the wrong order."], "caution": "The crystal's structure or ground state is in some doubt; see the notes after the results.", "structure": {"cell": {"a": 4.282, "b": 3.986, "c": 4.966, "beta": 90.17}, "sites": [["Co", "2e", 0.0794, 0.25, 0.1249], ["Co", "2e", 0.5824, 0.25, 0.3758], ["Co", "2e", 0.5836, 0.25, 0.8744], ["Ni", "2e", 0.0811, 0.25, 0.6226]], "relaxed_in": "r²SCAN", "starting_structure": "a calculated one from the Alexandria database"}, "values": {"log_moment_slope_with_log_volume": 0.58, "hydrostatic_bulk_modulus_GPa": 223}, "ground_state": {"method": "r²SCAN", "program": "dft", "energy_above_hull_meV_per_atom": 21, "magnetic_order": "ferromagnetic"}, "notes_on_the_results": {"notes": ["With 2% less and more volume (steps of 0.02 in ln V), and the shape and atoms relaxed, in the same magnetic order, the pressure changes by +4.68 and −4.24 GPa, which is a bulk modulus of 223 GPa. Each 1% of volume changes a by 0.31%, b by 0.33% and c by 0.36%, and the angles too.", "The integral of the spin density's size, which is 1.80 μB per atom, changes by −1.16% when squeezed and by +1.17% when stretched, so d ln m/d ln V is 0.58. The net moment changes by −0.065 and +0.067 μB per formula unit.", "The remaining notes are on the crystal's structure and ground state.", "The crystal lies 21 meV per atom above another structure of this formula, one from the Materials Project in space group P6_3/mmc."]}, "run_times": {"this_property": ["r²SCAN relaxation in a fixed cell, 7 runs (8 atoms, 1,008 k-points, spin-polarised): from 19 s (3 steps) to 47 s (4 steps) on 16 vCPUs, summing to 4.0 min."]}}